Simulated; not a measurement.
{"formula": "Y2ScIn3Se6", "space_group": "C2/m", "property": "refractive index and optical absorption", "method": {"name": "r²SCAN+rVV10 by independent particles, moved to HSE06's gap, without excitons, local fields, phonons or spin–orbit coupling", "program": "dft", "known_error": "In our tests on 54 crystals with direct gaps over 1.2 eV, it missed the refractive index measured below the gap by 3% on average, while Abbe numbers were about a quarter too high, and absorption near the edge was often only half the measured."}, "notes": ["Coordinates of k are in the reciprocal axes of the conventional cell."], "caution": "Some of these results are doubtful; see the notes after them.", "structure": {"cell": {"a": 7, "b": 12.108, "c": 7.991, "beta": 106.92}, "sites": [["Y", "4g", 0, 0.3336, 0], ["Sc", "2a", 0, 0, 0], ["In", "2d", 0, 0.5, 0.5], ["In", "4h", 0, 0.1699, 0.5], ["Se", "4i", 0.251, 0, 0.7898], ["Se", "8j", 0.2286, 0.1601, 0.2053]], "relaxed_in": "r²SCAN+rVV10", "starting_structure": "a calculated one from the Alexandria database"}, "values": {"refractive_index_at_long_wavelengths": 3.0, "electronic_permittivity": 8.97, "refractive_index_at_589_nm": 3.6, "refractive_index_at_589_nm_by_polarisation": {"along a": 3.41, "along b": 3.41, "perpendicular to the ab plane": 3.95}, "birefringence_at_long_wavelengths": 0.227, "birefringence_at_589_nm": 0.541, "abbe_number": null, "onset_of_direct_absorption_at_1_per_μm_eV": 2.0, "onset_above_band_gap_eV": 1.03, "onset_of_direct_absorption_at_10_per_μm_eV": 2.51, "direct_absorption_at_589_nm_per_μm": 2.0, "efficiency_of_an_ideal_solar_cell_0.5_μm_thick_by_direct_absorption_percent": 10.8}, "ground_state": {"method": "r²SCAN+rVV10", "program": "dft", "energy_above_hull_meV_per_atom": 39, "magnetic_order": "none"}, "notes_on_the_results": {"notes": ["Every transition is moved up by 0.33 eV, which makes the least direct gap 1.43 eV, as in HSE06. The band gap in HSE06 is 0.96 eV, and without phonons nothing is absorbed between the two.", "The transition across r²SCAN+rVV10's least direct gap, at the zone-boundary point k = (0, 0, 0.5), is weak: its Kane energy 2|p|²/m is 0.08 eV, as a mean over polarisations. The first transition at that point whose mean Kane energy is 1 eV or more lies 1.33 eV higher.", "Direct absorption that is under 1 per μm, but can still matter in a thick piece, begins at the least direct gap of 1.43 eV.", "Some polarisation reaches 1 per μm at 1.80 eV, and at 2.11 eV all of them do, a spread of 0.32 eV. The first polarisation lies nearly perpendicular to the ab plane and the last along b, 90° apart.", "Up to 8 eV, the mean ε₂, smoothed, has peaks of 15 at 3.7 eV and 19 at 4.6 eV.", "Light of 589 nm lies above the direct gap, so the index there is the real part of a complex one, which we haven't tested and which can change fast with the wavelength. The mean index rises by 0.3403 from 656 to 486 nm, for an Abbe number of 7.6, which doesn't count, since the crystal absorbs at or near those wavelengths.", "Sunlight (AM1.5G) offers 50.2 mA/cm² above the band gap of 0.96 eV, of which a film 500 nm thick on a mirror, with no reflection at its front, absorbs 18.0 by direct transitions. With only the radiative loss of a perfect absorber with that gap, a film's efficiency would be 10.8%. With so indirect a gap a real film also absorbs with a phonon's help, as silicon does, and could be far more efficient.", "The onsets share the error of HSE06's gap. In our tests on 27 semiconductors to which it gave under 1 eV, HSE06 missed the measured gap by 0.2 eV on average.", "The remaining notes are on the crystal's structure and ground state.", "At its size, the gap in r²SCAN+rVV10 is typically 20 to 40% too narrow, by our tests, and can be under half the real one."]}, "run_times": {"this_property": ["HSE06 single point with band energies (12 atoms, 48 k-points, bands at 4 k-points): 56 s on 16 vCPUs (AMD EPYC).", "r²SCAN+rVV10 single point with independent-particle optics, 2 runs (12 atoms, 100 k-points): 17 s (1 k-point for the optics, 34 empty bands) and 9.4 min (74 empty bands) on 16 vCPUs (AMD EPYC).", "Together these used 2.8 vCPU-hours."]}}